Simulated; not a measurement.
{"formula": "HfP2Se6", "space_group": "Fdd2", "property": "relaxed structure and formation energy", "method": {"name": "r²SCAN+rVV10", "program": "dft"}, "notes": ["A learned potential took the relaxation's first steps, and DFT finished it. No distortion of lower symmetry was looked for, except any that an order of spins or orbitals brings, so the crystal may be unstable against one.", "The values with spin–orbit coupling rest on a further run, with no atom moved. All the others leave it out.", "The hull is built from a list of measured and predicted phases of these elements, in the same method. Most of those were relaxed by a learned potential and then loosely by DFT, which in a few left the potential's cell as it was.", "In our tests the cohesive energies of 22 transition metals missed by 0.4 eV per atom on average, and a compound carries its elements' errors in proportion.", "A label such as Se1 counts that element's sites, in the structure's order.", "The formation energy is relative to hcp Hf, black P (measured enthalpies usually start from red P or else from white P, which lies higher) and trigonal Se.", "Our list of phases has no other structure of this formula, so none was compared.", "The gap in r²SCAN+rVV10 is typically 20 to 30% too narrow, by our tests."], "structure": {"cell": {"a": 7.989, "b": 11.564, "c": 22.62}, "sites": [["Hf", "8a", 0, 0, 0], ["P", "16b", 0.1089, 0.0601, 0.1619], ["Se", "16b", 0.0023, 0.2337, 0.1708], ["Se", "16b", 0.0117, 0.23, 0.989], ["Se", "16b", 0.0061, 0.2707, 0.3298]], "relaxed_in": "r²SCAN+rVV10", "before_relaxation": {"source": "a guess, made by putting other elements into another crystal's structure, and relaxing or resizing it with learned potentials", "space_group": "Fdd2", "cell": {"a": 8.336, "b": 11.838, "c": 22.712}, "sites": [["Hf", "8a", 0, 0, 0], ["P", "16b", 0.1069, 0.0585, 0.1623], ["Se", "16b", 0.0104, 0.2295, 0.1708], ["Se", "16b", 0.0115, 0.2259, 0.9876], ["Se", "16b", 0.0169, 0.268, 0.33]]}}, "values": {"formation_energy_eV_per_atom": -0.572, "energy_above_hull_meV_per_atom": 0, "cohesive_energy_eV_per_atom": 3.9, "band_gap_eV": 2.01, "gap_is_direct": false, "least_direct_gap_eV": 2.09, "density_g_per_cm3": 4.54, "volume_Å3_per_atom": 29.03, "magnetic_order": "none", "formation_energy_with_spin_orbit_eV_per_atom": -0.57, "band_gap_with_spin_orbit_eV": 2.0, "least_direct_gap_with_spin_orbit_eV": 2.06, "dimensions_of_bonding": 3, "is_polar": true, "nearest_neighbours_Å": {"P–Se": 2.18, "Hf–Se": 2.67}, "neighbours": {"Hf": "6 Se (4 at 2.67 and 2 at 2.68 Å) [HfSe₆ octahedron, angles 84 to 100°]", "P": "3 Se (1 at 2.18, 1 at 2.19 and 1 at 2.20 Å) and 1 P at 2.23 Å", "Se1": "1 P at 2.19 Å and 1 Hf at 2.68 Å (P–Se–Hf 81°)", "Se2": "1 P at 2.18 Å and 1 Hf at 2.67 Å (P–Se–Hf 81°)", "Se3": "1 P at 2.20 Å and 1 Hf at 2.67 Å (P–Se–Hf 103°)"}, "lowest_mixture_of_other_formulas": [{"formula": "P2Se3", "space_group": "P2_1/c", "share_of_atoms": 0.556, "formation_energy_eV_per_atom": -0.069, "structure_is_by_analogy": true}, {"formula": "HfSe3", "space_group": "P2_1/m", "share_of_atoms": 0.444, "formation_energy_eV_per_atom": -1.173, "structure_is_from": "the Materials Project"}], "energy_above_that_mixture_meV_per_atom": -12}, "notes_on_the_results": {"notes": ["Through its 6 Se, Hf shares edges with 2 P, and corners with 2 P. Through its 3 Se, P shares an edge with 1 Hf, and a corner with 1 Hf.", "The relaxed crystal is itself among the listed phases, one built by analogy with a form of HfP₂S₆.", "No moments survive from a start with parallel spins.", "The band gap is indirect, from a point near k = (0.44, 0.17, 0) to Γ. The least direct gap lies at a point near k = (0.49, 0, 0). Here k is in the reciprocal axes of the conventional cell."], "on_the_method": {"known_error": "On compounds with a large volume per atom in our tests, it missed measured formation enthalpies by 0.06 eV per atom and volumes by 1.7% on average. Its competing phases and elements may have used any of our builds. Put on one zero, their energies agreed within 0.13 meV per atom in nine of ten, but about one magnetic run in fifty ended in another state."}}, "run_times": {"relaxation_and_ground_state": ["The learned potential PET-MAD, first guess at the structure, which DFT may not use (18 atoms): 18 s on 4 vCPUs (AMD EPYC).", "r²SCAN+rVV10 single point, 2 runs (18 atoms): 18 s (15 k-points) and 53 s (25 k-points, spin-polarised) on 4 vCPUs (AMD EPYC).", "r²SCAN+rVV10 single point (18 atoms, 96 k-points): 18 s on 16 vCPUs (AMD EPYC).", "r²SCAN+rVV10 relaxation (18 atoms, 25 k-points, 8 steps): 18 s on 16 vCPUs (AMD EPYC).", "r²SCAN+rVV10 single point with band energies, 3 runs (18 atoms, 25 k-points): from 12 s (bands at 11 k-points) to 17 s (bands at 30 k-points) on 16 vCPUs (AMD EPYC), summing to 45 s.", "r²SCAN+rVV10+SOC single point with band energies (18 atoms, 15 k-points, bands at 12 k-points): 28 s on 16 vCPUs (AMD EPYC).", "Together these used 35 vCPU-minutes."]}}